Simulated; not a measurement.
{"formula": "Rb5InBr6", "space_group": "C2/m", "property": "band gap", "method": {"name": "HSE06, without phonons or spin–orbit coupling, but for the values that name the coupling", "program": "dft"}, "notes": ["Coordinates of k are in the reciprocal axes of the conventional cell."], "structure": {"cell": {"a": 8.326, "b": 14.422, "c": 8.326, "beta": 109.47}, "sites": [["Rb", "2a", 0, 0, 0], ["Rb", "4g", 0, 0.333, 0], ["Rb", "4h", 0, 0.1666, 0.5], ["In", "2d", 0, 0.5, 0.5], ["Br", "4i", 0.2546, 0, 0.7465], ["Br", "8j", 0.2462, 0.3361, 0.7469]], "relaxed_in": "r²SCAN+rVV10", "starting_structure": "a calculated one from the Alexandria database"}, "values": {"band_gap_eV": 4.39, "gap_type": "direct", "valence_top_at": "zone-boundary point k = (0, 0, 0.5)", "conduction_bottom_at": "zone-boundary point k = (0, 0, 0.5)", "least_direct_gap_eV": 4.39, "band_gap_with_spin_orbit_eV": 4.35}, "ground_state": {"method": "r²SCAN+rVV10", "program": "dft", "energy_above_hull_meV_per_atom": 21, "band_gap_eV": 3.87, "magnetic_order": "none"}, "notes_on_the_results": {"notes": ["The gap with spin–orbit coupling is HSE06's, less the 0.04 eV that the coupling takes from the gap in r²SCAN on this structure."], "on_the_method": {"known_error": "In our tests on ten ionic halides to which it gave 4 to 6 eV, HSE06 was 1.1 to 2.6 eV narrower than the measured band gap."}}, "run_times": {"this_property": ["HSE06 single point with band energies (12 atoms, 18 k-points, bands at 7 k-points): 22 s on 16 vCPUs (Intel Xeon).", "r²SCAN single point (12 atoms, 3×3×3 k-mesh): 10 s on 4 vCPUs (Intel Xeon).", "r²SCAN single point (12 atoms, 100 k-points): 10 s on 16 vCPUs (Intel Xeon).", "r²SCAN single point with band energies, 2 runs (12 atoms, 3×3×3 k-mesh): 5 s (bands at 34 k-points) and 11 s (bands at 75 k-points) on 16 vCPUs.", "r²SCAN single point with band energies (12 atoms, 3×3×3 k-mesh, bands at 17 k-points): 15 s on 4 vCPUs (Intel Xeon).", "r²SCAN+SOC single point with band energies (12 atoms, 3×3×3 k-mesh, with a search for the band edges over many further k-points): 7 s on 16 vCPUs (AMD EPYC).", "Together these used 16 vCPU-minutes.", "Of these, the runs added for a study of the band edges with spin–orbit coupling (methods run: r²SCAN, r²SCAN+SOC) used 10 vCPU-minutes.", "A calculation may also rest on runs that weren't added for it."]}}